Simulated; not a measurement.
{"material": "I4/mmm TiAl₃(001) on P6₃/mcm Zr₅Ge₃(10-10)", "family": "joints between two conductors", "design": {"substrate": "Zr5Ge3", "film": "TiAl3", "fit": 1}, "method": "One abrupt interface between two stoichiometric slabs in vacuum, at 0 K, with the film strained to the substrate. Indices are on the axes of each space group's standard setting. Each crystal was relaxed beforehand in r²SCAN+rVV10 in VASP. The learned potential PET-MAD ranked its faces and endings, and with D3 chose the arrangement, and but for magnetic metals and some other magnets set the film's thinning and inner displacements and each slab's far face, which DFT holds as they are. r²SCAN+rVV10 in our DFT code (PAW, 480 eV, dipole correction) relaxed up to 6 Å on each side of the interface, and the same atoms of each slab alone, for up to three pairs of endings. The values are those of the pair with the highest work of separation less the cost of its two cuts, which is the potential's less what the bare slabs gain in DFT.", "check_against_measurements": {"summary": "The works were compared with published values for 30 pairs. The 6 pairs of solid elements, whose values rest on estimated surface energies, were 0.27 J/m² off (root mean square), but the 24 of a metal on a carbide, nitride or boride, mostly measured as liquid drops and then raised by 28% (the median by which the solid metals' calculated surface energies exceed their liquids' measured surface tensions), were 1.3 J/m² too high on average, and their differences hardly beat predicting none (1.15 against 1.26 J/m²). The work functions of 41 faces, nearly all of elements, were 0.31 eV off, and 0.11 eV too low on average. Works between other compounds, and the distance, are unchecked. About a fifth of the library was added after this comparison: most of its magnets, ordered alloys and semimetals, every crystal of over 24 atoms, and those with Pr, Nd or a noble gas.", "properties": {"work of separation": {"bar": "missed, with an error in a change of 1.18 J/m², against a bar of 0.45 and 1.44 for predicting no change", "least_change_taken_as_resolved": "1.45 J/m²"}, "contact potential": {"bar": "missed, with an error in a change of 0.41 eV, against a bar of 0.30 and 0.82 for predicting no change", "least_change_taken_as_resolved": "0.45 eV"}}}, "warnings": ["Nothing tests how far the two crystals would react in time, or whether this interface could be grown. Other faces, endings or oxygen contents can give very different values."], "substrate": {"formula": "Zr5Ge3", "space_group": "P6_3/mcm", "lattice_lengths_A": [8.062, 8.062, 5.594], "face": "(10-10)", "cells_in_the_ending": 1, "outer_planes_before_relaxing": "Ge₂, Zr₂ at 0.4 Å, Zr₂ at 0.9 Å, Zr₂Ge₂ at 2.7 Å", "on_the_relaxed_bare_face": "each element's outermost atom lies at a depth of 0.0 Å for Ge and 0.4 Å for Zr", "bare_work_function_eV": 4.38}, "film": {"formula": "TiAl3", "space_group": "I4/mmm", "lattice_lengths_A": [3.816, 3.816, 8.548], "face": "(001)", "cells_in_the_ending": 1, "outer_planes_before_relaxing": "TiAl, Al₂ at 2.1 Å", "on_the_relaxed_bare_face": "each element's outermost atom lies at a depth of 0.0 Å for Al and 0.1 Å for Ti", "note": "The lattice lengths are the unstrained crystal's, and the bare levels the strained film's.", "bare_work_function_eV": 4.28}, "fit": "6 cells of TiAl₃(001) on 2 of Zr₅Ge₃(10-10), with [110] along [0001], in 90.2 Å² and 136 atoms; the film is strained by +3.7% and −0.4% in the plane and −0.7% along its normal", "values": {"work_of_separation_J_per_m2": 3.43, "shortest_distance_across_A": 2.72, "contact_potential_eV": -0.09}, "standard_errors": {"work_of_separation_J_per_m2": 0.07, "contact_potential_eV": 0.4, "shortest_distance_across_A": 0.01}, "definitions": {"work_of_separation_J_per_m2": "The energy to part the interface into two relaxed slabs, with the film still strained.", "shortest_distance_across_A": "The shortest distance between an atom of the substrate and one of the film.", "contact_potential_eV": "The film's work function less the substrate's, on the bare faces that join.", "standard_errors": "Rough allowances for tied endings, a field in a slab, charge in r²SCAN's bands or a semimetal's gap on the k-mesh. They aren't statistical, and leave out the method's own error."}, "search": ["the learned potential PET-MAD, with D3's dispersion, relaxed 48 placings of 6 pairs of endings, and has a work of separation of 3.49 J/m² for this one", "Zr₅Ge₃ ends, before relaxing and in one cell of its face, in Ge₂, Zr₂ at 0.4 Å, Zr₂ at 0.9 Å, Zr₂Ge₂ at 2.7 Å", "TiAl₃ ends, before relaxing and in one cell of its face, in TiAl, Al₂ at 2.1 Å"], "other_endings": ["in the same DFT with Zr₅Ge₃ ending in Zr₂, Zr₂ at 0.6 Å, Ge₂ at 0.9 Å, Ge₂ at 2.5 Å and TiAl₃ ending in Al₂, TiAl at 2.1 Å, which ranks 0.23 J/m² behind: contact potential +0.70 eV and work of separation 3.30 J/m², with a bare work function of 3.60 eV for Zr₅Ge₃, a bare work function of 4.30 eV for TiAl₃ and Al–Zr nearest across (its joined cell's furthest atom, of Al, moved 0.32 Å)", "in the same DFT with TiAl₃ ending in Al₂, TiAl at 2.1 Å, which ranks 0.41 J/m² behind: contact potential −0.08 eV and work of separation 3.08 J/m², with a bare work function of 4.30 eV for TiAl₃ and Al–Ge nearest across (its joined cell's furthest atom, of Al, moved 0.20 Å)", "another pair of endings ties with the first, in this ranking or in the potential's alone, so its values could have come first"], "bonding": "shortest distance across 2.72 Å (Ti–Ge, the film's atom first); contacts within 1.17 times their covalent radii and 0.7 Å of both atoms' shortest: Ti–Ge 8.9 per nm² at 2.72–2.84 Å, Al–Ge 8.9 per nm² at 2.76–2.80 Å, Ti–Zr 8.9 per nm² at 2.84–3.22 Å, Al–Zr 8.9 per nm² at 2.87–3.14 Å", "structure": {"cell_A": [[5.594, 0.0, 0.0], [0.0, 16.123, 0.0], [0.0, 0.0, 38.4]], "symbols": "Ge Ge Zr Zr Zr Zr Zr Zr Ge Ge Zr Zr Zr Zr Ge Ge Ge Ge Zr Zr Zr Zr Zr Zr Ge Ge Zr Zr Zr Zr Ge Ge Ge Ge Zr Zr Zr Zr Zr Zr Ge Ge Zr Zr Zr Zr Ge Ge Ge Ge Zr Zr Zr Zr Zr Zr Ge Ge Zr Zr Zr Zr Ge Ge Al Al Ti Al Al Al Ti Al Al Al Ti Al Al Al Ti Al Al Al Ti Al Al Al Ti Al Al Al Ti Al Al Al Ti Al Al Al Ti Al Al Al Ti Al Al Al Ti Al Al Al Ti Al Al Al Ti Al Al Al Ti Al Al Al Ti Al Al Al Ti Al Al Al Ti Al Al Al Ti Al", "substrate_atoms": 64, "positions_from_the_learned_potential_A": [[1.4, 5.61, 6.79], [4.19, 2.46, 6.79], [2.8, 8.06, 7.14], [5.59, 8.07, 7.14], [4.2, 5.05, 7.65], [1.4, 3.02, 7.66], [1.4, 6.04, 9.5], [4.19, 2.02, 9.5], [1.4, 0.92, 9.46], [4.2, 7.14, 9.46], [1.4, 3.01, 11.24], [4.19, 5.05, 11.24], [2.8, 0.0, 11.81], [0.0, 0.0, 11.81], [4.2, 2.47, 12.19], [1.4, 5.59, 12.19], [1.4, 1.56, 13.75], [4.2, 6.5, 13.75], [2.8, 4.03, 14.13], [0.0, 4.03, 14.13], [4.2, 1.01, 14.68], [1.4, 7.05, 14.68], [1.43, 1.99, 16.45], [4.23, 6.08, 16.45], [1.43, 4.98, 16.45], [4.23, 3.09, 16.45], [1.43, 6.95, 18.44], [4.23, 1.13, 18.45], [2.84, 3.99, 18.7], [0.04, 4.09, 18.7], [4.2, 6.54, 19.17], [1.4, 1.54, 19.17], [1.4, 13.68, 6.79], [4.19, 10.52, 6.79], [2.8, 0.0, 7.14], [5.59, 0.01, 7.14], [4.2, 13.12, 7.65], [1.4, 11.08, 7.66], [1.4, 14.11, 9.5], [4.19, 10.08, 9.5], [1.4, 8.98, 9.46], [4.2, 15.21, 9.46], [1.4, 11.08, 11.24], [4.19, 13.11, 11.24], [2.8, 8.06, 11.81], [0.0, 8.06, 11.81], [4.2, 10.53, 12.19], [1.4, 13.66, 12.19], [1.4, 9.62, 13.75], [4.2, 14.56, 13.75], [2.8, 12.09, 14.13], [0.0, 12.09, 14.13], [4.19, 9.07, 14.68], [1.39, 15.11, 14.68], [1.38, 10.04, 16.45], [4.18, 14.14, 16.45], [1.38, 13.03, 16.44], [4.17, 11.15, 16.45], [1.38, 15.02, 18.42], [4.19, 9.19, 18.46], [2.77, 12.15, 18.7], [5.57, 12.05, 18.69], [4.22, 14.6, 19.17], [1.42, 9.6, 19.17], [1.41, 4.04, 31.6], [1.41, 6.73, 31.61], [2.81, 5.38, 29.6], [0.02, 5.38, 29.53], [1.42, 6.72, 27.46], [1.42, 4.03, 27.46], [0.0, 5.38, 25.37], [2.8, 5.38, 25.35], [1.4, 4.03, 23.27], [1.4, 6.73, 23.24], [2.76, 5.39, 21.16], [0.01, 5.4, 21.25], [1.41, 9.41, 31.6], [1.41, 12.1, 31.61], [2.81, 10.75, 29.6], [0.02, 10.76, 29.53], [1.42, 12.1, 27.46], [1.42, 9.41, 27.46], [0.03, 10.75, 25.37], [2.83, 10.75, 25.35], [1.44, 9.4, 23.22], [1.43, 12.09, 23.27], [2.86, 10.75, 21.16], [0.02, 10.74, 21.24], [4.21, 6.72, 31.6], [4.21, 9.41, 31.61], [0.02, 8.07, 29.6], [2.81, 8.07, 29.53], [4.21, 9.41, 27.46], [4.22, 6.72, 27.46], [2.81, 8.07, 25.35], [0.02, 8.07, 25.34], [4.18, 6.74, 23.22], [4.23, 9.4, 23.24], [0.01, 8.06, 21.07], [2.81, 8.07, 21.02], [1.41, 14.79, 31.6], [1.41, 1.35, 31.61], [2.81, 0.01, 29.6], [0.02, 0.01, 29.53], [1.42, 1.35, 27.46], [1.42, 14.78, 27.46], [0.02, 0.0, 25.35], [2.81, 0.0, 25.33], [1.43, 14.79, 23.24], [1.39, 1.34, 23.22], [2.81, 0.0, 21.07], [0.02, 0.01, 21.01], [4.21, 12.1, 31.6], [4.21, 14.79, 31.61], [0.02, 13.44, 29.6], [2.81, 13.44, 29.53], [4.21, 14.78, 27.46], [4.22, 12.1, 27.46], [2.83, 13.44, 25.37], [0.03, 13.44, 25.35], [4.23, 12.1, 23.27], [4.24, 14.8, 23.22], [0.07, 13.45, 21.16], [2.82, 13.46, 21.25], [4.21, 1.35, 31.6], [4.21, 4.04, 31.61], [0.02, 2.69, 29.6], [2.81, 2.69, 29.53], [4.21, 4.03, 27.46], [4.22, 1.35, 27.46], [2.8, 2.69, 25.37], [0.0, 2.69, 25.35], [4.2, 1.34, 23.24], [4.19, 4.04, 23.27], [5.56, 2.68, 21.16], [2.81, 2.68, 21.24]], "relaxed_positions_A": [[1.4, 5.61, 6.79], [4.19, 2.46, 6.79], [2.8, 8.06, 7.14], [5.59, 8.07, 7.14], [4.2, 5.05, 7.65], [1.4, 3.02, 7.66], [1.4, 6.04, 9.5], [4.19, 2.02, 9.5], [1.4, 0.92, 9.46], [4.2, 7.14, 9.46], [1.4, 3.01, 11.24], [4.19, 5.05, 11.24], [2.8, 0.0, 11.81], [0.0, 0.0, 11.81], [4.2, 2.47, 12.19], [1.4, 5.59, 12.19], [1.4, 1.56, 13.75], [4.2, 6.5, 13.75], [2.8, 4.03, 14.13], [0.0, 4.03, 14.13], [4.2, 1.02, 14.67], [1.4, 7.04, 14.67], [1.43, 2.0, 16.45], [4.23, 6.06, 16.45], [1.44, 4.96, 16.44], [4.23, 3.1, 16.44], [1.43, 6.94, 18.42], [4.22, 1.12, 18.42], [2.82, 3.95, 18.7], [0.02, 4.11, 18.7], [4.18, 6.53, 19.16], [1.38, 1.53, 19.16], [1.4, 13.68, 6.79], [4.19, 10.52, 6.79], [2.8, 0.0, 7.14], [5.59, 0.01, 7.14], [4.2, 13.12, 7.65], [1.4, 11.08, 7.66], [1.4, 14.11, 9.5], [4.19, 10.08, 9.5], [1.4, 8.98, 9.46], [4.2, 15.21, 9.46], [1.4, 11.08, 11.24], [4.19, 13.11, 11.24], [2.8, 8.06, 11.81], [0.0, 8.06, 11.81], [4.2, 10.53, 12.19], [1.4, 13.66, 12.19], [1.4, 9.62, 13.75], [4.2, 14.56, 13.75], [2.8, 12.09, 14.13], [0.0, 12.09, 14.13], [4.19, 9.08, 14.67], [1.4, 15.1, 14.67], [1.37, 10.07, 16.45], [4.17, 14.12, 16.45], [1.36, 13.02, 16.44], [4.16, 11.17, 16.44], [1.38, 15.0, 18.42], [4.18, 9.18, 18.42], [2.78, 12.17, 18.71], [5.58, 12.01, 18.71], [4.22, 14.6, 19.16], [1.43, 9.59, 19.16], [1.41, 4.04, 31.65], [1.41, 6.72, 31.65], [2.81, 5.38, 29.64], [0.01, 5.38, 29.58], [1.41, 6.72, 27.51], [1.41, 4.03, 27.51], [-0.0, 5.38, 25.4], [2.79, 5.38, 25.38], [1.39, 4.03, 23.31], [1.4, 6.73, 23.27], [2.77, 5.37, 21.17], [0.03, 5.39, 21.27], [1.41, 9.41, 31.65], [1.41, 12.1, 31.65], [2.81, 10.75, 29.64], [0.01, 10.75, 29.58], [1.41, 12.09, 27.51], [1.41, 9.41, 27.51], [0.03, 10.75, 25.4], [2.82, 10.75, 25.38], [1.45, 9.39, 23.26], [1.43, 12.09, 23.31], [2.85, 10.76, 21.17], [-0.0, 10.74, 21.28], [4.2, 6.72, 31.65], [4.2, 9.41, 31.65], [0.01, 8.07, 29.64], [2.81, 8.07, 29.58], [4.21, 9.41, 27.51], [4.21, 6.72, 27.51], [2.81, 8.06, 25.39], [0.01, 8.06, 25.36], [4.17, 6.74, 23.25], [4.22, 9.4, 23.27], [0.01, 8.06, 21.09], [2.81, 8.06, 21.01], [1.41, 14.78, 31.65], [1.41, 1.35, 31.65], [2.81, 0.0, 29.64], [0.01, 0.01, 29.58], [1.41, 1.35, 27.51], [1.41, 14.78, 27.51], [0.01, 0.0, 25.39], [2.81, 0.0, 25.36], [1.42, 14.79, 23.27], [1.37, 1.33, 23.25], [2.81, 0.0, 21.09], [0.01, 0.0, 21.01], [4.2, 12.1, 31.65], [4.2, 14.79, 31.65], [0.01, 13.44, 29.64], [2.81, 13.44, 29.58], [4.21, 14.78, 27.51], [4.21, 12.09, 27.51], [2.82, 13.44, 25.4], [0.03, 13.44, 25.38], [4.22, 12.1, 23.31], [4.24, 14.8, 23.26], [0.05, 13.43, 21.17], [2.79, 13.45, 21.27], [4.2, 1.35, 31.65], [4.2, 4.04, 31.65], [0.01, 2.69, 29.64], [2.81, 2.69, 29.58], [4.21, 4.03, 27.51], [4.21, 1.35, 27.51], [2.79, 2.69, 25.4], [-0.0, 2.68, 25.38], [4.19, 1.34, 23.27], [4.19, 4.03, 23.31], [5.57, 2.7, 21.17], [2.82, 2.68, 21.27]], "largest_force_eV_per_A": 0.017}, "run_times": ["structure search with the learned potential PET-MAD and D3 (136 atoms): 256 s on 16 vCPUs (AMD EPYC).", "r²SCAN+rVV10 relaxation of a slab in our DFT code, 7 runs (64 to 136 atoms): 166 to 908 s each on 16 vCPUs (AMD EPYC, Intel Xeon).", "r²SCAN+rVV10 single point of a slab in our DFT code, 7 runs (64 to 136 atoms): 32 to 335 s each on 16 vCPUs (AMD EPYC, Intel Xeon)."]}